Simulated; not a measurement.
{"formula": "LiRhAl2", "space_group": "Fm-3m", "property": "Bader charges", "method": {"name": "r²SCAN, with Bader's analysis of the density", "program": "our DFT code", "known_error": "In our tests on over 100 crystals, our DFT code's and VASP's mean charges of an element differed by 0.01 e in the median, and by about 0.3 e at most, in perchlorates, where our DFT code's match a calculation with all the electrons."}, "notes": ["A Bader charge is not an oxidation state: in a salt it's usually smaller, and in an alloy it also counts how the atoms share the space.", "Our own script averages the atoms' charges, and gives any maximum of the density on a bond between two like atoms of a non-metal or metalloid to those atoms.", "Electrons between the atoms, as in an electride, count as an atom's unless the density has a maximum there."], "values": {"mean_charges_e": {"Li": 0.83, "Rh": -3.86, "Al": 1.52}, "mean_basin_volumes_Å3": {"Li": 3.0, "Rh": 33.3, "Al": 8.7}}, "structure": {"cell": {"a": 5.993}, "sites": [["Li", "4a", 0, 0, 0], ["Rh", "4b", 0.5, 0.5, 0.5], ["Al", "8c", 0.25, 0.25, 0.25]], "relaxed_in": "r²SCAN", "starting_structure": "a measured one from the Crystallography Open Database"}, "ground_state": {"method": "r²SCAN", "program": "our DFT code", "energy_above_hull_meV_per_atom": 0, "magnetic_order": "none"}, "run_times": {"this_property": ["Our DFT code, r²SCAN single point with Bader charges (4 atoms, 16×16×16 k-mesh): 4 s on 4 vCPUs (AMD EPYC)."]}}